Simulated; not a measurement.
{"material": "amorphous Hf₀.₈P₀.₂O₂.₁ on monolayer WSe₂", "family": "amorphous insulators on monolayer channels", "design": {"channel": "WSe2", "host": "Hf", "guest": "P", "share": 0.2, "nitrogen": 0}, "what": "one periodic stack of amorphous Hf₀.₈P₀.₂O₂.₁ and monolayer WSe₂, with two interfaces", "formula": "Hf32W12H8O88P8Se24", "method": "A stack is periodic, with one perfect trigonal prismatic sheet of 12 formula units between the two faces of a film of the insulator. The film was melted and quenched alone by the learned potential PET-MAD, with every mass set to 25 u, and four hydrogens on each face, which extra anions balance (two H₂O in an oxide). Restraints kept it within 21 Å, the anions apart, and each hydrogen on an anion near its face. That potential, with D3's dispersion, laid the sheet on the film and set the stack's height. Then r²SCAN+rVV10 relaxed its atoms for up to about eight steps at Γ, and r²SCAN at one other k-point lined up the sheet and the film's middle by the potentials at their atoms. The insulator's edges are medians over 6 cells of the glass alone, which PET-MAD quenched and r²SCAN relaxed. They are from PBE0 with 1/ε∞ of exact exchange, in one snapshot of PET-MAD's zero-point and 300 K vibrations. The sheet is cut from the 2H crystal, as r²SCAN+rVV10 relaxes that. Its edges are the free sheet's in HSE06, each moved as spin–orbit coupling moves r²SCAN's. The code is our DFT code, but for the crystal, the spin–orbit shifts and the glass's ε∞, which are VASP's.", "check_against_measurements": {"summary": "This method failed its check, against 20 barriers for holes by photoemission on MoS₂ and WS₂ of one or more layers. A change of insulator was 1.31 eV off (root mean square), where 0.5 was allowed and predicting no change gives 1.28. The values were 1.0 eV off, and the worst, one each of TiO₂ and ZnO, 2.5 eV. Three changes of channel on silica were 0.95 eV off, against 0.57. Six conduction edges by internal photoemission were from 0.4 eV too low to 1.4 eV too high. These figures are from before hydrogen was tethered to the anions in the melt. The channel's gap, which the barrier for electrons subtracts, is unchecked, as are the density, the permittivity and the bonds.", "properties": {}}, "caveats": ["The barriers rest on the dipoles of the film's faces, which the potential and the assumed amount of hydrogen set, and the standard errors leave that out. The potential feels no long-range field, and nothing keeps a film unpolarised. So a stack's barriers are for the film's middle, between faces whose own can differ by 2 eV. An insulator that is grown on a sheet may meet it quite differently, and its screening of the sheet's gap isn't included.", "A stack has a gap if r²SCAN gives it over 0.3 eV at its one k-point. The others are averaged in, and the mean is unsound if they are the majority.", "By our own rule, a cell is partly crystallised if its cations' strongest Bragg peak is over half a perfect crystal's. Glassy ones have 0.15 to 0.4 of it, and some lie between.", "The hybrid's gaps of these glasses can miss those of real films by about 2 eV either way. Silica's is 9.9 eV against a measured 8.9 (Afanas'ev and Stesmans, 2000).", "The quick quench leaves defects in some films, such as molecules of water, or silicon with under four anions."], "this_stack": {"electron_barrier_ev": 1.803, "hole_barrier_ev": 3.391, "r2scan_gap_at_one_k_point_ev": 2.286}, "mean_of_all_stacks": {"electron_barrier_ev": 1.611, "hole_barrier_ev": 3.583, "percent_with_a_gap": 100.0}, "partly_crystallised": false, "strongest_bragg_peak_of_the_cations": 0.249, "closest_pair_across_without_hydrogen": {"atoms": "Se–O", "angstrom": 2.94}, "hydrogens_on_no_anion": 0, "oxygens_with_two_or_more_hydrogens": 1, "quench_ps": 14.7, "structure_from_learned_potential": {"lattice_angstrom": [[11.424, 0.0, 0.0], [-5.712, 9.894, 0.0], [0.0, 0.0, 25.563]], "sites_fractional": [["W", 0.1608, 0.6607, 0.0625], ["Se", 0.8272, 0.3257, 0.9974], ["Se", 0.8271, 0.3273, 0.1272], ["W", 0.3265, 0.9931, 0.0621], ["Se", 0.9942, 0.6594, 0.9969], ["Se", 0.9926, 0.6596, 0.1266], ["W", 0.1593, 0.1605, 0.0613], ["Se", 0.8257, 0.8263, 0.9965], ["Se", 0.8263, 0.8261, 0.1267], ["W", 0.3273, 0.4939, 0.0624], ["Se", 0.9927, 0.1606, 0.9966], ["Se", 0.9935, 0.16, 0.1269], ["W", 0.4927, 0.8258, 0.0624], ["Se", 0.1611, 0.495, 0.9982], ["Se", 0.1605, 0.4937, 0.1277], ["W", 0.4928, 0.3259, 0.0618], ["Se", 0.1599, 0.993, 0.9966], ["Se", 0.1572, 0.9928, 0.1257], ["W", 0.6595, 0.66, 0.0619], ["Se", 0.3267, 0.3273, 0.9967], ["Se", 0.3262, 0.3255, 0.1269], ["W", 0.827, 0.9932, 0.0619], ["Se", 0.4931, 0.66, 0.9969], ["Se", 0.4939, 0.6599, 0.1276], ["W", 0.66, 0.1602, 0.0625], ["Se", 0.3269, 0.8267, 0.9971], ["Se", 0.3269, 0.8277, 0.1275], ["W", 0.8274, 0.493, 0.0616], ["Se", 0.4938, 0.1592, 0.9972], ["Se", 0.4925, 0.1598, 0.127], ["W", 0.9919, 0.8255, 0.0613], ["Se", 0.6606, 0.493, 0.9968], ["Se", 0.6599, 0.4927, 0.1262], ["W", 0.9941, 0.3272, 0.0623], ["Se", 0.6594, 0.9933, 0.9979], ["Se", 0.6602, 0.9932, 0.1271], ["O", 0.1183, 0.0756, 0.5623], ["Hf", 0.6049, 0.3672, 0.3169], ["O", 0.9987, 0.5932, 0.7926], ["O", 0.9238, 0.3605, 0.5315], ["O", 0.0708, 0.9513, 0.748], ["O", 0.1919, 0.3126, 0.6978], ["O", 0.0142, 0.1605, 0.8259], ["O", 0.0719, 0.7746, 0.4535], ["Hf", 0.8602, 0.1636, 0.5484], ["Hf", 0.1782, 0.3432, 0.8423], ["O", 0.726, 0.6984, 0.7533], ["Hf", 0.5565, 0.1375, 0.6165], ["Hf", 0.9646, 0.4452, 0.8453], ["O", 0.3154, 0.869, 0.3928], ["O", 0.5025, 0.9486, 0.4892], ["P", 0.8783, 0.9949, 0.3189], ["O", 0.154, 0.0388, 0.4332], ["O", 0.7402, 0.7372, 0.5334], ["O", 0.6647, 0.8331, 0.6793], ["O", 0.7148, 0.9707, 0.8702], ["Hf", 0.093, 0.9296, 0.2711], ["O", 0.9503, 0.6918, 0.7124], ["O", 0.5501, 0.629, 0.2861], ["O", 0.6057, 0.0547, 0.4008], ["P", 0.3704, 0.101, 0.273], ["Hf", 0.4677, 0.8554, 0.4144], ["O", 0.4733, 0.2375, 0.3727], ["P", 0.1723, 0.8363, 0.589], ["O", 0.2477, 0.2362, 0.7937], ["O", 0.9415, 0.2119, 0.73], ["O", 0.7762, 0.2698, 0.4411], ["O", 0.9448, 0.5436, 0.608], ["O", 0.3952, 0.1172, 0.7688], ["O", 0.0861, 0.5874, 0.5023], ["O", 0.8578, 0.4849, 0.8948], ["O", 0.1748, 0.8793, 0.6444], ["O", 0.8098, 0.7047, 0.3896], ["Hf", 0.7912, 0.0627, 0.6934], ["O", 0.6583, 0.7908, 0.445], ["Hf", 0.0983, 0.1937, 0.4217], ["O", 0.2661, 0.5011, 0.5254], ["Hf", 0.3843, 0.5127, 0.5895], ["Hf", 0.983, 0.8508, 0.4072], ["O", 0.6763, 0.1682, 0.5447], ["O", 0.7065, 0.1803, 0.6651], ["Hf", 0.1992, 0.49, 0.7141], ["Hf", 0.811, 0.0889, 0.8124], ["Hf", 0.7789, 0.1975, 0.3665], ["O", 0.4362, 0.0308, 0.6809], ["Hf", 0.0721, 0.4958, 0.5802], ["O", 0.4937, 0.4619, 0.5376], ["O", 0.4717, 0.4399, 0.7459], ["O", 0.9726, 0.2678, 0.3894], ["O", 0.4986, 0.7504, 0.3636], ["O", 0.3583, 0.6981, 0.4699], ["Hf", 0.4017, 0.3278, 0.6799], ["O", 0.2431, 0.1327, 0.6807], ["O", 0.2308, 0.5188, 0.6288], ["O", 0.5809, 0.35, 0.4783], ["Hf", 0.8466, 0.6284, 0.5792], ["O", 0.2741, 0.2646, 0.4785], ["O", 0.1415, 0.4419, 0.7897], ["O", 0.7961, 0.0327, 0.6115], ["Hf", 0.6997, 0.8315, 0.6018], ["O", 0.3938, 0.098, 0.4554], ["O", 0.2629, 0.1149, 0.3065], ["O", 0.0698, 0.5596, 0.7041], ["O", 0.6661, 0.0601, 0.7556], ["O", 0.4204, 0.03, 0.3095], ["O", 0.513, 0.949, 0.6003], ["Hf", 0.1146, 0.173, 0.6251], ["O", 0.1839, 0.4592, 0.435], ["O", 0.9837, 0.2001, 0.4844], ["P", 0.3104, 0.5453, 0.4676], ["O", 0.5044, 0.2809, 0.8795], ["O", 0.3846, 0.4314, 0.8568], ["O", 0.7658, 0.8489, 0.319], ["O", 0.4269, 0.5312, 0.4454], ["O", 0.0363, 0.7905, 0.5639], ["O", 0.8305, 0.2667, 0.8275], ["O", 0.485, 0.2414, 0.2566], ["O", 0.2846, 0.9454, 0.5527], ["P", 0.0501, 0.6591, 0.739], ["O", 0.6899, 0.5155, 0.2607], ["Hf", 0.553, 0.6399, 0.7197], ["O", 0.4578, 0.2191, 0.5549], ["O", 0.1068, 0.8849, 0.3445], ["O", 0.5413, 0.2792, 0.6674], ["P", 0.7618, 0.8417, 0.4898], ["O", 0.3795, 0.6326, 0.7322], ["Hf", 0.8825, 0.8295, 0.7132], ["O", 0.5024, 0.7201, 0.5732], ["Hf", 0.4239, 0.3532, 0.4202], ["O", 0.9056, 0.9059, 0.4696], ["O", 0.7459, 0.3245, 0.3282], ["O", 0.3111, 0.3192, 0.6089], ["Hf", 0.591, 0.1528, 0.4733], ["O", 0.9605, 0.0232, 0.3715], ["O", 0.2597, 0.2941, 0.3793], ["O", 0.0859, 0.4074, 0.8901], ["O", 0.8132, 0.7494, 0.6312], ["Hf", 0.0718, 0.1338, 0.7489], ["O", 0.9704, 0.0321, 0.6729], ["O", 0.5657, 0.4891, 0.3657], ["Hf", 0.9803, 0.3809, 0.4558], ["O", 0.8189, 0.0873, 0.3135], ["Hf", 0.4535, 0.3034, 0.8073], ["O", 0.2777, 0.0053, 0.2294], ["O", 0.6788, 0.4314, 0.5718], ["O", 0.5088, 0.5395, 0.6508], ["O", 0.8498, 0.9715, 0.758], ["O", 0.189, 0.7878, 0.7458], ["O", 0.0219, 0.2765, 0.5983], ["Hf", 0.634, 0.6914, 0.3679], ["O", 0.9572, 0.5337, 0.4224], ["Hf", 0.4088, 0.824, 0.5484], ["O", 0.2154, 0.7243, 0.5849], ["P", 0.994, 0.6266, 0.4703], ["O", 0.6268, 0.3291, 0.778], ["O", 0.7461, 0.9484, 0.522], ["Hf", 0.584, 0.1756, 0.7331], ["O", 0.8681, 0.5975, 0.5011], ["Hf", 0.2564, 0.9776, 0.7168], ["Hf", 0.3108, 0.033, 0.3795], ["P", 0.5546, 0.3708, 0.5367], ["O", 0.9679, 0.7537, 0.2452], ["Hf", 0.2511, 0.0945, 0.5088], ["O", 0.9775, 0.0176, 0.2739], ["H", 0.8838, 0.6692, 0.2493], ["H", 0.6772, 0.489, 0.2242], ["H", 0.6057, 0.5975, 0.2672], ["H", 0.5577, 0.7071, 0.2685], ["H", 0.6827, 0.9756, 0.9043], ["H", 0.4588, 0.2921, 0.909], ["H", 0.4401, 0.4989, 0.882], ["H", 0.761, 0.4383, 0.8903]]}, "structure_after_r2scan": {"lattice_angstrom": [[11.424, 0.0, 0.0], [-5.712, 9.894, 0.0], [0.0, 0.0, 25.563]], "sites_fractional": [["W", 0.0859, 0.6412, 0.0668], ["Se", 0.7535, 0.3077, 0.0004], ["Se", 0.7525, 0.3079, 0.1316], ["W", 0.2528, 0.9739, 0.0666], ["Se", 0.9201, 0.6426, 0.0012], ["Se", 0.9177, 0.6389, 0.1316], ["W", 0.0857, 0.1413, 0.0666], ["Se", 0.7536, 0.8082, 0.001], ["Se", 0.7518, 0.8077, 0.1323], ["W", 0.2522, 0.4743, 0.0664], ["Se", 0.9198, 0.1416, 0.001], ["Se", 0.919, 0.1415, 0.1318], ["W", 0.419, 0.8077, 0.0662], ["Se", 0.0859, 0.4755, 0.0016], ["Se", 0.0859, 0.4744, 0.1321], ["W", 0.4192, 0.3087, 0.0656], ["Se", 0.0852, 0.9737, 0.0017], ["Se", 0.0863, 0.9744, 0.1321], ["W", 0.5865, 0.6418, 0.0662], ["Se", 0.2512, 0.3074, 0.0006], ["Se", 0.2533, 0.3082, 0.1316], ["W", 0.7531, 0.9744, 0.0664], ["Se", 0.4188, 0.6407, 0.0009], ["Se", 0.4195, 0.6413, 0.1315], ["W", 0.5874, 0.1418, 0.0658], ["Se", 0.2517, 0.8071, 0.001], ["Se", 0.2531, 0.8077, 0.1319], ["W", 0.7529, 0.474, 0.0656], ["Se", 0.4189, 0.1406, 0.0011], ["Se", 0.4213, 0.1431, 0.1301], ["W", 0.9184, 0.8072, 0.0671], ["Se", 0.5864, 0.4754, 0.0003], ["Se", 0.586, 0.4742, 0.131], ["W", 0.9194, 0.3082, 0.0664], ["Se", 0.5865, 0.9741, 0.0008], ["Se", 0.5859, 0.9749, 0.1315], ["O", 0.1353, 0.0799, 0.5608], ["Hf", 0.6217, 0.3708, 0.3154], ["O", 0.0231, 0.6013, 0.7928], ["O", 0.9434, 0.3665, 0.5309], ["O", 0.0921, 0.9582, 0.7461], ["O", 0.2134, 0.318, 0.6969], ["O", 0.0379, 0.169, 0.8245], ["O", 0.0887, 0.7812, 0.4516], ["Hf", 0.8792, 0.1689, 0.5475], ["Hf", 0.2049, 0.3486, 0.8424], ["O", 0.7464, 0.7071, 0.7523], ["Hf", 0.5759, 0.1445, 0.6149], ["Hf", 0.9947, 0.4546, 0.8458], ["O", 0.3365, 0.876, 0.3938], ["O", 0.5202, 0.954, 0.4882], ["P", 0.8977, 0.0057, 0.3171], ["O", 0.1708, 0.0452, 0.4323], ["O", 0.7557, 0.7425, 0.5312], ["O", 0.6859, 0.8394, 0.6778], ["O", 0.7364, 0.9888, 0.8702], ["Hf", 0.1113, 0.935, 0.269], ["O", 0.9689, 0.697, 0.7126], ["O", 0.5789, 0.6368, 0.2816], ["O", 0.6271, 0.0581, 0.3997], ["P", 0.3885, 0.1029, 0.2723], ["Hf", 0.4881, 0.8589, 0.4136], ["O", 0.4927, 0.2423, 0.372], ["P", 0.1902, 0.8414, 0.5874], ["O", 0.2708, 0.2408, 0.7912], ["O", 0.9644, 0.2208, 0.7276], ["O", 0.7943, 0.2762, 0.4398], ["O", 0.9637, 0.5507, 0.6063], ["O", 0.4159, 0.121, 0.7663], ["O", 0.1019, 0.5934, 0.5009], ["O", 0.8894, 0.4907, 0.897], ["O", 0.1902, 0.8829, 0.6428], ["O", 0.8281, 0.714, 0.3856], ["Hf", 0.8128, 0.0705, 0.692], ["O", 0.6741, 0.7977, 0.4427], ["Hf", 0.118, 0.2036, 0.4206], ["O", 0.2826, 0.5062, 0.5254], ["Hf", 0.4027, 0.518, 0.5895], ["Hf", 0.0, 0.858, 0.4051], ["O", 0.6953, 0.1752, 0.5427], ["O", 0.7264, 0.1865, 0.6627], ["Hf", 0.2172, 0.494, 0.7133], ["Hf", 0.8347, 0.1008, 0.8113], ["Hf", 0.7979, 0.204, 0.3654], ["O", 0.4555, 0.0357, 0.678], ["Hf", 0.0912, 0.5015, 0.5797], ["O", 0.5112, 0.4674, 0.5368], ["O", 0.4925, 0.446, 0.7453], ["O", 0.9912, 0.2753, 0.3889], ["O", 0.5108, 0.7496, 0.362], ["O", 0.3737, 0.7014, 0.4688], ["Hf", 0.4197, 0.3333, 0.68], ["O", 0.2618, 0.1367, 0.6783], ["O", 0.2488, 0.5237, 0.6282], ["O", 0.5995, 0.3564, 0.4773], ["Hf", 0.8652, 0.6346, 0.5776], ["O", 0.2923, 0.2709, 0.4777], ["O", 0.1681, 0.4476, 0.7893], ["O", 0.8166, 0.0384, 0.61], ["Hf", 0.7176, 0.8376, 0.6005], ["O", 0.4117, 0.1045, 0.4543], ["O", 0.2834, 0.1218, 0.3051], ["O", 0.0878, 0.564, 0.7038], ["O", 0.6902, 0.0701, 0.7543], ["O", 0.4365, 0.0312, 0.3094], ["O", 0.5349, 0.9557, 0.5984], ["Hf", 0.1345, 0.1774, 0.6241], ["O", 0.2007, 0.4601, 0.4351], ["O", 0.0009, 0.2051, 0.4835], ["P", 0.3273, 0.5489, 0.4675], ["O", 0.518, 0.2547, 0.8756], ["O", 0.4112, 0.4268, 0.8578], ["O", 0.7797, 0.8627, 0.318], ["O", 0.4441, 0.5353, 0.4456], ["O", 0.0554, 0.7962, 0.5612], ["O", 0.8589, 0.2801, 0.8249], ["O", 0.5055, 0.2415, 0.2557], ["O", 0.3043, 0.9518, 0.552], ["P", 0.0698, 0.6649, 0.7387], ["O", 0.7121, 0.5198, 0.2597], ["Hf", 0.5714, 0.6431, 0.7196], ["O", 0.4754, 0.2253, 0.5535], ["O", 0.1269, 0.8945, 0.3434], ["O", 0.559, 0.2842, 0.6659], ["P", 0.7774, 0.8475, 0.4878], ["O", 0.3976, 0.6372, 0.73], ["Hf", 0.9025, 0.8366, 0.7121], ["O", 0.5201, 0.7252, 0.5723], ["Hf", 0.4439, 0.3599, 0.4192], ["O", 0.921, 0.9106, 0.4674], ["O", 0.7632, 0.3297, 0.3277], ["O", 0.33, 0.3247, 0.6082], ["Hf", 0.6089, 0.1571, 0.4718], ["O", 0.9788, 0.0318, 0.3699], ["O", 0.2802, 0.2995, 0.3783], ["O", 0.1163, 0.4151, 0.8897], ["O", 0.8325, 0.7552, 0.6292], ["Hf", 0.0935, 0.1405, 0.7481], ["O", 0.9898, 0.0372, 0.6716], ["O", 0.5825, 0.494, 0.3637], ["Hf", 0.9968, 0.3877, 0.4552], ["O", 0.8445, 0.1031, 0.3106], ["Hf", 0.4734, 0.3025, 0.8078], ["O", 0.2954, 0.0066, 0.229], ["O", 0.6968, 0.4372, 0.5706], ["O", 0.5273, 0.5442, 0.6504], ["O", 0.872, 0.9811, 0.757], ["O", 0.2093, 0.794, 0.7441], ["O", 0.0406, 0.2811, 0.5976], ["Hf", 0.6503, 0.6969, 0.3637], ["O", 0.9745, 0.54, 0.4207], ["Hf", 0.428, 0.83, 0.5475], ["O", 0.2333, 0.7294, 0.5837], ["P", 0.0109, 0.6332, 0.4685], ["O", 0.6466, 0.3354, 0.7758], ["O", 0.7627, 0.9548, 0.52], ["Hf", 0.6048, 0.183, 0.7312], ["O", 0.8846, 0.6038, 0.499], ["Hf", 0.2766, 0.9831, 0.7147], ["Hf", 0.328, 0.0371, 0.3788], ["P", 0.5724, 0.3769, 0.5355], ["O", 0.9843, 0.7562, 0.2487], ["Hf", 0.2684, 0.1002, 0.5074], ["O", 0.9958, 0.0226, 0.2726], ["H", 0.9042, 0.6688, 0.2536], ["H", 0.7064, 0.4952, 0.2232], ["H", 0.6352, 0.6029, 0.2642], ["H", 0.584, 0.7111, 0.2619], ["H", 0.6757, 0.9826, 0.8973], ["H", 0.4834, 0.2349, 0.9107], ["H", 0.4644, 0.4771, 0.8876], ["H", 0.7925, 0.4422, 0.8941]]}, "definitions": "The barrier for holes is the channel's valence edge less the insulator's, and that for electrons is the insulator's conduction edge less the channel's. By our own rule, the glass's valence edge passes over one filled level for every 20 anions, which in oxides usually puts it 0.2 to 0.7 eV under the highest, and with nitrogen can put it further. Its conduction edge passes over up to as many empty levels that are spread over fewer than ten atoms.", "run_times": ["r²SCAN and HSE06 on the channel in our DFT code, 2 runs (3 to 12 atoms): 24 to 45 s each on 16 vCPUs (AMD EPYC, Intel Xeon).", "melt, quench and vibrations of the glass with PET-MAD, 6 runs (93 atoms): 1,009 to 1,897 s each on 4 vCPUs (AMD EPYC, Intel Xeon).", "r²SCAN relaxation of the glass in our DFT code, 6 runs (93 atoms): 113 to 845 s each on 16 vCPUs (AMD EPYC).", "levels of the glass in our DFT code, once with HSE06 and twice with dielectric-dependent PBE0, 6 runs (93 atoms): 370 to 1,429 s each on 16 vCPUs (AMD EPYC, Intel Xeon).", "melt and quench of the film with PET-MAD, 16 runs (136 atoms): 2,160 to 2,617 s each on 4 vCPUs (AMD EPYC).", "relaxation of the sheet on the film with PET-MAD and D3, 16 runs (172 atoms): 290 to 881 s each on 4 vCPUs (AMD EPYC, Intel Xeon).", "r²SCAN+rVV10 relaxation of the stack in our DFT code, 16 runs (172 atoms): 101 to 336 s each on 16 vCPUs (AMD EPYC, Intel Xeon)."]}